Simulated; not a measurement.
{"formula": "Li6NI2Br", "space_group": "I4/m", "property": "orbital make-up of the electronic states", "method": {"name": "r²SCAN, with Löwdin's projections of the states", "program": "our DFT code", "known_error": "In our tests on 61 crystals, our DFT code and VASP agreed within 0.05 eV on a centre and 1 point on a share nine times in ten, but another choice of orbitals often changes a share by 10 to 60% of itself, and typically moves a centre by 0.1 eV, or by 0.3 for an early metal's d and 0.7 for a metal's p."}, "notes": ["Our DFT code projects the states on free atoms' orbitals, made orthogonal by Löwdin's method, and our own script averages over energy, so counts and shares are approximate.", "A shell's centre is the mean energy of the middle 80% of its filled states, over all its element's atoms, and its marks are the means around their 10% and 90% points. Its count includes its share of the bonds, so a formally empty shell has one too.", "What a shell has below the lowest energy that is counted, as in the 2s bands of N, O and F, is left out, so its count can be short.", "Energies are from the valence-band top, and states are counted down to −12 eV. A shell may have gaps between its marks, so its centre is a mean and needn't be a level. Weight in a distant band can pull a mark far out, and the centre too.", "The shares of the highest filled and the lowest empty state are means over any states that are degenerate with them. Those within 0.3 eV can differ, since a flatter band nearby can outweigh that state.", "These states are calculated without spin–orbit coupling, which would split Br 4p and I 5p.", "The remaining notes are on the crystal's structure and ground state.", "The gap in r²SCAN is typically 20 to 30% too narrow, by our tests."], "caution": "Some of these results are doubtful; see the notes after them.", "structure": {"cell": {"a": 6.525, "c": 9.29}, "sites": [["Li", "4e", 0, 0, 0.2071], ["Li", "8h", 0.147, 0.2558, 0], ["N", "2a", 0, 0, 0], ["I", "4d", 0, 0.5, 0.25], ["Br", "2b", 0, 0, 0.5]], "relaxed_in": "r²SCAN", "starting_structure": "a calculated one, made by putting other elements into a structure from the Materials Project or the Crystallography Open Database and relaxing it with the learned potential PET-OMat"}, "values": {"filled_shells": {"N 2p": {"electrons_per_atom": 5.1, "centre_eV": -0.18, "lower_mark_eV": -0.7, "upper_mark_eV": -0.1}, "I 5p": {"electrons_per_atom": 5.6, "centre_eV": -2.97, "lower_mark_eV": -4.2, "upper_mark_eV": -2.2}, "Br 4p": {"electrons_per_atom": 5.7, "centre_eV": -3.72, "lower_mark_eV": -4.4, "upper_mark_eV": -2.5}}, "shares_within_0.3_eV_of_the_valence_band_top_percent": {"N 2p": 80, "I 5p": 7, "the rest": 12}, "shares_within_0.3_eV_of_the_conduction_band_bottom_percent": {"N 2p": 1, "I 5p": 1, "the rest": 97}, "shares_of_the_highest_filled_state_percent": {"N 2p": 80, "I 5p": 10, "Br 4p": 1, "the rest": 9}, "shares_of_the_lowest_empty_state_percent": {"the rest": 100}}, "ground_state": {"method": "r²SCAN", "program": "our DFT code", "energy_above_hull_meV_per_atom": 10, "magnetic_order": "none"}, "notes_on_the_results": {"notes": ["The rest of the states lies in shells that aren't named, such as most elements' outer s, or in no orbital, as between the atoms. At the conduction-band bottom it is so large that the named shells are a poor description. Most metals' empty p shells aren't projected on, so their neighbours' counts and shares take in part of that weight.", "The remaining notes are on the crystal's structure and ground state.", "The crystal's relaxation began in space group C2/m with 10 atoms in the primitive cell, and ended within 0.03 Å of the higher symmetry of space group I4/m.", "The competing phase LiI in space group P6_3mc has its ions in tetrahedra, and isn't the usual form, which is rock salt."]}, "run_times": {"this_property": ["Our DFT code, r²SCAN single point with density of states (10 atoms, 6×6×6 k-mesh, 12×12×12 k-mesh for the density of states): 37 s on 16 vCPUs (Intel Xeon)."]}}